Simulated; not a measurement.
{"formula": "PuVF6", "space_group": "C2/m", "property": "relaxed structure and formation energy", "method": {"name": "r²SCAN+U (U = 1 eV on Pu and 1 eV on V)", "program": "dft", "known_error": "On 18 oxides and halides of Np and Pu in our tests, each left out of the fit of its elements' energies, it missed measured formation enthalpies by 0.04 eV per atom on average, but, partly against estimated enthalpies, it put some halides 0.05 to 0.27 too low."}, "notes": ["A learned potential took the relaxation's first steps, and DFT finished it. No distortion of lower symmetry was looked for, except any that an order of spins or orbitals brings, so the crystal may be unstable against one.", "The values with spin–orbit coupling rest on a further run, with no atom moved and the spins started along c. All the others leave it out.", "The hull is built from a list of measured and predicted phases of these elements, in the same method. Most of those were relaxed by a learned potential and then loosely by DFT, which in a few left the potential's cell as it was.", "The energies of the metals with a U, and of O₂, F₂ and Cl₂, each have a shift that is fitted to measured formation enthalpies.", "In our tests on fluorides of Cr and Co, the method favoured the metal's higher valence by about 0.2 eV per metal atom, which bears on the energy above the hull.", "The density takes Pu's mass number as 244.", "A label such as F1 counts that element's sites, in the structure's order.", "The formation energy is relative to Pu's fitted energy, V's fitted energy and F₂'s fitted energy.", "Our list of phases has no other structure of this formula, so none was compared.", "The moments on plutonium are the spins alone, without the orbital moment, which opposes the spin and is usually as large or larger. The real moments on plutonium, and their order, may be quite different, or they may vanish. With five 5f electrons plutonium's real moment is about 1 μB at most, and with six it is zero, so a larger spin here doesn't mean a larger real moment.", "Plutonium has no stable isotope, so this crystal is radioactive.", "The formation energy isn't corrected for spin–orbit coupling.", "In our tests on five chlorides and bromides, the gap in r²SCAN with a U was up to 1.5 eV too narrow. We have tested no fluoride, whose gap may be several eV too narrow.", "With spin–orbit coupling a gap in r²SCAN+U is usually too narrow, so it needn't be nearer the real one than the gap without.", "r²SCAN+U can choose the wrong magnetic order, or give one to a crystal that really has none.", "With a U, an order of the d orbitals can distort a crystal far more than it really does."], "caution": "Some of these results are doubtful; see the notes after them.", "values": {"formation_energy_eV_per_atom": -3.617, "energy_above_hull_meV_per_atom": 94, "band_gap_eV": 1.06, "gap_is_direct": true, "least_direct_gap_eV": 1.06, "density_g_per_cm3": 4.79, "volume_Å3_per_atom": 17.71, "magnetic_order": "ferromagnetic", "kind_of_order_is_decided_in_this_method": true, "net_moment_μB_per_formula_unit": 7.0, "band_gap_with_spin_orbit_eV": 0.69, "dimensions_of_bonding": 3, "is_polar": false, "nearest_neighbours_Å": {"V–F": 1.94, "Pu–F": 2.28}, "neighbours": {"Pu": "6 F (4 at 2.28 and 2 at 2.32 Å) [PuF₆ octahedron]", "V": "6 F (2 at 1.94 and 4 at 1.95 Å) [VF₆ octahedron]", "F1": "1 V at 1.94 Å and 1 Pu at 2.32 Å", "F2": "1 V at 1.95 Å and 1 Pu at 2.28 Å"}, "lowest_mixture_of_other_formulas": [{"formula": "PuF3", "space_group": "P6_3cm", "share_of_atoms": 0.5, "formation_energy_eV_per_atom": -4.229, "structure_is_by_analogy": true}, {"formula": "VF3", "space_group": "R-3c", "share_of_atoms": 0.5, "formation_energy_eV_per_atom": -3.192}], "energy_above_that_mixture_meV_per_atom": 94}, "structure": {"cell": {"a": 10.012, "b": 6.002, "c": 5.741, "beta": 124.77}, "sites": [["Pu", "2a", 0, 0, 0], ["V", "2d", 0, 0.5, 0.5], ["F", "4i", 0.2742, 0, 0.3704], ["F", "8j", 0.0476, 0.27, 0.7764]], "relaxed_in": "r²SCAN+U (U = 1 eV on Pu and 1 eV on V)", "before_relaxation": {"source": "a calculated one from the Alexandria database", "space_group": "Fm-3m", "cell": {"a": 8.517}, "sites": [["Pu", "4a", 0, 0, 0], ["V", "4b", 0.5, 0.5, 0.5], ["F", "24e", 0.2659, 0, 0]]}}, "notes_on_the_results": {"notes": ["The crystal's relaxation moved far from the starting structure.", "The crystal's relaxation began in space group Fm-3m with 8 atoms in the primitive cell, and didn't keep that symmetry.", "Through its 6 F, Pu shares corners with 6 V. Through its 6 F, V shares corners with 6 Pu.", "Occupations of the f and d shells' natural orbitals, out of 1 for each spin, with U = 1 eV on Pu and 1 eV on V: Pu, majority 1.00, 0.99 × 3, 0.98, 0.05 × 2 and minority 0.04 × 2, 0.03, 0.02, 0.01 × 2, 0.00; V, majority 0.99 × 2, 0.20, 0.19, 0.12 and minority 0.17 × 2, 0.08, 0.07 × 2. These 5f orbitals are found without spin–orbit coupling, which would mix them, so the real states are combinations of them.", "The electrons with a U may settle in several states, and this is the lowest that a search found in this cell. The orbitals with a U have less symmetry than the starting structure, and the atoms were free to follow.", "The band gap is direct, at Γ. Both edges of the gap belong to the majority spin. The valence bands are as high at the zone-boundary point k = (0, 0, 0.5), to within 0.01 eV. Here k is in the reciprocal axes of the conventional cell."]}, "run_times": {"relaxation_and_ground_state": ["The learned potential PET-OMat, first guess at the structure, which DFT may not use (8 atoms): 7 s on 4 vCPUs (AMD EPYC).", "r²SCAN+U single point, 21 runs (spin-polarised): from 22 s (8 atoms, 48 k-points, light settings) to 5.1 min (8 atoms, 4×4×4 k-mesh) on 4 vCPUs, summing to 22 min.", "r²SCAN+U single point, 6 runs (spin-polarised): from 36 s (8 atoms, 384 k-points) to 9.1 min (32 atoms, 96 k-points) on 16 vCPUs (Intel Xeon), summing to 25 min.", "r²SCAN+U search for the lowest filling of the orbitals, 3 runs (8 atoms, 16 k-points, spin-polarised, light settings): 22 s to 3.0 min each on 4 vCPUs (Intel Xeon), summing to 5.6 min.", "r²SCAN+U relaxation (8 atoms, 5×5×5 k-mesh, spin-polarised, 7 steps): 6.6 min on 4 vCPUs (Intel Xeon).", "r²SCAN+U relaxation, 2 runs (8 atoms, spin-polarised): 2.3 min (4×4×4 k-mesh, 11 steps) and 5.9 min (5×5×5 k-mesh, 28 steps) on 16 vCPUs (Intel Xeon).", "r²SCAN+U single point with band energies, 2 runs (8 atoms, 384 k-points, spin-polarised): 26 s (bands at 44 k-points) and 47 s (bands at 134 k-points) on 16 vCPUs (Intel Xeon).", "r²SCAN+U single point with band energies (8 atoms, 48 k-points, bands at 14 k-points, spin-polarised): 18 s on 4 vCPUs (AMD EPYC).", "r²SCAN+U+SOC single point with band energies (8 atoms, 48 k-points, bands at 14 k-points): 3.2 min on 4 vCPUs (Intel Xeon).", "r²SCAN+U+SOC single point with band energies (8 atoms, 48 k-points, with a search for the band edges over many further k-points): 2.4 min on 16 vCPUs (Intel Xeon).", "Together these used 12 vCPU-hours."]}}